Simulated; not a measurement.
{"formula": "Sr3Cr2TiO9", "space_group": "C2", "property": "piezoelectric response", "method": {"name": "r²SCAN+U (U = 1 eV on Cr and 1.4 eV on Ti), from the Berry phases and stresses of strained cells, the Born charges and the vibrations at Γ, at 0 K, with those charges from Berry phases, and with the electronic permittivity in PBEsol+U (U = 2.8 eV on Cr), in its magnetic order", "program": "dft", "known_error": "In our tests of r²SCAN on three crystals like wurtzite, d₃₃ was 2 to 20% from the measured one, and a soft crystal's coefficients, or those whose electrons' and atoms' parts largely cancel, can be much further off; none of those tests was on a magnet."}, "notes": ["The coefficients are the independent ones of one domain, in Voigt's notation, with x along a and y in the plane of a and b. e is for a held strain, and d for a free crystal. Both change sign in the inverted crystal.", "The remaining notes are on the crystal's structure and ground state.", "The crystal's structure is within 0.1 Å of space group C2/m.", "r²SCAN+U can choose the wrong magnetic order, or give one to a crystal that really has none.", "With a U, an order of the d orbitals can distort a crystal far more than it really does."], "caution": "Some of these results are doubtful; see the notes after them.", "values": {"largest_longitudinal_e_C_per_m2": 0.27, "largest_longitudinal_d_pC_per_N": 1.1, "largest_shear_d_pC_per_N": 2.4, "size_of_hydrostatic_d_pC_per_N": 0.3, "largest_longitudinal_g_mV_m_per_N": 1.8, "largest_thickness_coupling_k2_percent": 0.0, "largest_shear_thickness_coupling_k2_percent": 0.1, "largest_clamped_film_e31f_C_per_m2": 0.5, "largest_harvesting_figure_GPa": 0.51, "e_C_per_m2": {"e14": 0.06, "e16": 0.05, "e21": 0.15, "e22": -0.17, "e23": 0.19, "e25": 0.27, "e34": 0.16, "e36": 0.05}, "d_pC_per_N": {"d14": 0.5, "d16": 0.4, "d21": 0.6, "d22": -0.9, "d23": 0.6, "d25": 2.4, "d34": 1.3, "d36": 0.4}, "elastic_constants_GPa": {"C11": 354, "C12": 107, "C13": 103, "C22": 346, "C23": 102, "C33": 354, "C44": 117, "C55": 115, "C66": 122, "C15": -3.2, "C25": 6.3, "C35": 2.1, "C46": 5.0}}, "structure": {"cell": {"a": 9.383, "b": 5.472, "c": 6.668, "beta": 90.81}, "sites": [["Sr", "2a", 0, 0, 0], ["Sr", "4c", 0.1675, 0.4999, 0.6682], ["Cr", "4c", 0.1659, 0.4982, 0.1635], ["Ti", "2b", 0, 0.0029, 0.5], ["O", "2a", 0, 0.5048, 0], ["O", "4c", 0.0819, 0.2468, 0.3309], ["O", "4c", 0.0834, 0.7431, 0.3303], ["O", "4c", 0.1717, 0.9982, 0.6692], ["O", "4c", 0.248, 0.2582, 0.0018]], "relaxed_in": "r²SCAN+U (U = 1 eV on Cr and 1.4 eV on Ti)", "starting_structure": "a calculated one from the Alexandria database"}, "ground_state": {"method": "r²SCAN+U", "program": "dft", "energy_above_hull_meV_per_atom": 17, "magnetic_order": "antiferromagnetic"}, "notes_on_the_results": {"notes": ["Perturbation theory here doesn't take r²SCAN with spin, so the electronic permittivity, on which k² and g rest in part, is PBEsol+U's. HSE06 gave no electronic permittivity. The response to a field didn't converge with the k-points of our usual mesh, and no finer one was run. So PBEsol stood in for HSE06, with a U of 2.8 eV on Cr. In our tests PBEsol+U's value was 8 to 34% above HSE06's in seven magnets, and 81% in one with a narrow gap, so it doesn't compare well with another crystal's in HSE06.", "The longitudinal e is largest in size along (x, y, z) = (0.52, 0.52, 0.69), at +0.27 C/m². Of that, −0.06 comes from the electrons with the atoms held, and +0.33 from the atoms' shifts.", "A plate's most nearly longitudinal thickness vibration has a coupling k² of under 0.1%, however the plate is cut. A shear thickness vibration's k² is up to 0.1%, with the normal along (x, y, z) = (0.32, 0.88, 0.36). Its motion is along (x, y, z) = (0.52, −0.49, 0.70), with an e of 0.27 C/m² in size and a stiffness at zero field of 119 GPa. The static permittivity along that normal is 66.8.", "In a film that its substrate holds in the plane, the transverse coefficient e₃₁,f, which is the charge on its faces for a stretch in the plane, is up to 0.50 C/m² in size, with the film's normal along b. With that normal, e₃₁,f is +0.50 C/m² for a stretch along (x, y, z) = (0.69, 0.00, 0.73), against −0.05 for one across that. Of the +0.50, −0.06 comes from the electrons with the atoms held, and +0.56 from the atoms' shifts, to which the vibration at 156 cm⁻¹ (83% O and 17% Sr, by kinetic energy) gives +0.29. The harvesting figure e₃₁,f²/ε is up to 0.51 GPa, with the normal along b, where the film's relative permittivity is 55.4.", "In size, the largest longitudinal d is 1.1 pC/N, along (x, y, z) = (0.51, 0.51, 0.69). The largest voltage coefficient g of a plate with electrodes on its faces, which is d over the free crystal's permittivity, both along its normal, is 1.8 mV m/N, along b. The largest shear coefficient of any cut is 2.4 pC/N in size, with the field along b, and the shear in the plane normal to the field. The hydrostatic coefficient, which is the polarisation that an equal pressure on all sides gives, is 0.3 pC/N in size. For a field along the polar axis, in whichever sense gives the larger result, the least of the three principal strain coefficients is −0.9 pC/N.", "For comparison, the crystal was relaxed again and calculated wholly in PBEsol, with a U of 2.8 eV on Cr. Its volume there is 1.4% smaller. Its gap on the k-mesh is then 0.54 eV. That gives a largest longitudinal e of 0.26 C/m² and d of 1.1 pC/N. That relaxation, and any run in PBEsol with phonons or Berry phases, count in this record's times, but not in its values.", "The remaining notes are on the crystal's structure and ground state.", "The crystal's relaxation began in space group P-3m1 with 15 atoms in the primitive cell, and didn't keep that symmetry.", "In our tests on oxides of tetravalent or pentavalent Cr, so narrow a gap in r²SCAN with a U was typically a quarter of HSE06's. So it may be several times too narrow, though the only one that we could set against measurement was too wide."]}, "run_times": {"this_property": ["r²SCAN+U finite-difference Γ-point phonons with their ground state (30 atoms, 135 k-points, spin-polarised): 1.7 h on 16 vCPUs (Intel Xeon).", "r²SCAN+U single point with Berry-phase polarisation, 52 runs (30 atoms, spin-polarised): from 2.3 min (7×7×7 k-mesh) to 19 min (9×9×9 k-mesh) on 16 vCPUs, summing to 6.0 h.", "r²SCAN+U single point with Berry-phase polarisation, 3 runs (30 atoms, 9×9×9 k-mesh, spin-polarised): 7.3 to 9.0 min each on 32 vCPUs (Intel Xeon), summing to 24 min.", "HSE06 single point (30 atoms, 24 k-points, spin-polarised): 21 min on 16 vCPUs (Intel Xeon).", "HSE06 DFPT permittivity and Born charges with their ground state (30 atoms, 24 k-points, spin-polarised): 1.8 h on 32 vCPUs (Intel Xeon).", "PBEsol+U single point, 2 runs (30 atoms, 36 k-points, spin-polarised): 45 to 50 s each on 4 vCPUs (AMD EPYC).", "PBEsol+U single point, 2 runs (30 atoms, spin-polarised): 54 s (192 k-points) and 62 s (135 k-points) on 16 vCPUs.", "PBEsol+U search for the lowest filling of the orbitals (30 atoms, 12 k-points, spin-polarised, light settings): 3.2 min on 4 vCPUs (AMD EPYC).", "PBEsol+U single point with band energies, 6 runs (30 atoms, 135 k-points, spin-polarised): from 49 s (bands at 15 k-points) to 2.5 min (bands at 53 k-points) on 16 vCPUs, summing to 8.9 min.", "PBEsol+U DFPT permittivity and Born charges with their ground state (30 atoms, 135 k-points, further k-points of its own for the field's response, spin-polarised): 5.9 min on 16 vCPUs (AMD EPYC).", "PBEsol+U relaxation, 2 runs (30 atoms, spin-polarised): 62 s (135 k-points, 2 steps) and 65 s (60 k-points, 9 steps) on 16 vCPUs (AMD EPYC).", "PBEsol+U DFPT Γ-point phonons, permittivity and Born charges with their ground state (30 atoms, 135 k-points, further k-points of its own for the field's response, spin-polarised): 48 min on 16 vCPUs (Intel Xeon).", "PBEsol+U single point with Berry-phase polarisation, 7 runs (30 atoms, 9×9×9 k-mesh, spin-polarised): 2.6 to 11 min each on 16 vCPUs, summing to 49 min.", "PBEsol+U single point with Berry-phase polarisation, 2 runs (30 atoms, 9×9×9 k-mesh, spin-polarised): 5.8 to 7.6 min each on 32 vCPUs (Intel Xeon).", "Together these used 236 vCPU-hours."]}}